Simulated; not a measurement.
{"formula": "GeSiS3", "space_group": "P2_1/c", "property": "shifts of the vibrations at Γ with pressure", "method": {"name": "harmonic modes at Γ, from force constants by displacements in r²SCAN+rVV10, in cells with 2% less and more volume, with the shape and atoms relaxed", "program": "The DFT code, with our own scripts for the modes and their slopes", "known_error": "In our tests on 14 insulators without moments, half of 62 measured slopes, all under 10 cm⁻¹ per GPa, were met within 0.4, and nine in ten within 1.1."}, "notes": ["A Grüneisen parameter is −d ln ν/d ln V, and a slope is that times the frequency over the bulk modulus, both at zero pressure and 0 K.", "In our tests, two codes' Grüneisen parameters differed by up to 0.15 for lines above 170 cm⁻¹, and mostly by up to 0.4 for those from 90 to 150, and none under 90 was compared. For a line near 90 cm⁻¹ that pressure softens fast, they were −5.9 and −4.4.", "Polar modes are taken at their transverse frequencies.", "The cell's angles change too, so the axes' changes needn't add up to the volume's.", "The remaining notes are on the crystal's structure and ground state.", "The gap in r²SCAN+rVV10 is typically 20 to 30% too narrow, by our tests."], "structure": {"cell": {"a": 7.05, "b": 10.491, "c": 6.562, "beta": 107.14}, "sites": [["Ge", "4e", 0.1244, 0.0429, 0.2774], ["Si", "4e", 0.3083, 0.7245, 0.4861], ["S", "4e", 0.0492, 0.664, 0.9], ["S", "4e", 0.2169, 0.5296, 0.4398], ["S", "4e", 0.5084, 0.7355, 0.8039]], "relaxed_in": "r²SCAN+rVV10", "starting_structure": "a calculated one from the Alexandria database"}, "values": {"highest_mode_slope_cm-1_per_GPa": 0.4, "highest_mode_gruneisen_parameter": 0.01, "least_gruneisen_parameter_of_modes_from_50_cm-1": -0.55, "modes": [{"frequency_cm-1": 55, "symmetry": "Au", "allowed_in": "infrared", "gruneisen_parameter": 1.1, "slope_cm-1_per_GPa": 3.5, "kinetic_energy_and_motion": "Ge 67%, S 31%"}, {"frequency_cm-1": 58, "symmetry": "Bg", "allowed_in": "Raman", "gruneisen_parameter": -0.1, "slope_cm-1_per_GPa": -0.4, "kinetic_energy_and_motion": "Ge 85%"}, {"frequency_cm-1": 65, "symmetry": "Ag", "allowed_in": "Raman", "gruneisen_parameter": 1.1, "slope_cm-1_per_GPa": 4.0, "kinetic_energy_and_motion": "Ge 52%, S 36%"}, {"frequency_cm-1": 66, "symmetry": "Au", "allowed_in": "infrared", "gruneisen_parameter": 1.1, "slope_cm-1_per_GPa": 4.1, "kinetic_energy_and_motion": "Ge 66%, S 33%"}, {"frequency_cm-1": 75, "symmetry": "Ag", "allowed_in": "Raman", "gruneisen_parameter": 0.8, "slope_cm-1_per_GPa": 3.5, "kinetic_energy_and_motion": "S 55%, Ge 32%"}, {"frequency_cm-1": 81, "symmetry": "Bu", "allowed_in": "infrared", "gruneisen_parameter": 0.9, "slope_cm-1_per_GPa": 4.3, "kinetic_energy_and_motion": "S 47%, Ge 40%"}, {"frequency_cm-1": 82, "symmetry": "Ag", "allowed_in": "Raman", "gruneisen_parameter": 1.2, "slope_cm-1_per_GPa": 5.8, "kinetic_energy_and_motion": "Ge 63%, S 32%"}, {"frequency_cm-1": 92, "symmetry": "Bg", "allowed_in": "Raman", "gruneisen_parameter": 0.8, "slope_cm-1_per_GPa": 4.4, "kinetic_energy_and_motion": "Ge 66%, S 34%"}, {"frequency_cm-1": 98, "symmetry": "Bu", "allowed_in": "infrared", "gruneisen_parameter": 0.0, "slope_cm-1_per_GPa": -0.1, "kinetic_energy_and_motion": "Ge 51%, S 47%"}, {"frequency_cm-1": 102, "symmetry": "Bg", "allowed_in": "Raman", "gruneisen_parameter": 0.9, "slope_cm-1_per_GPa": 5.0, "kinetic_energy_and_motion": "S 64%, Ge 24%"}, {"frequency_cm-1": 107, "symmetry": "Au", "allowed_in": "infrared", "gruneisen_parameter": -0.1, "slope_cm-1_per_GPa": -0.5, "kinetic_energy_and_motion": "S 49%, Ge 47%"}, {"frequency_cm-1": 109, "symmetry": "Ag", "allowed_in": "Raman", "gruneisen_parameter": 0.6, "slope_cm-1_per_GPa": 3.8, "kinetic_energy_and_motion": "S 68%, Ge 19%"}, {"frequency_cm-1": 122, "symmetry": "Bg", "allowed_in": "Raman", "gruneisen_parameter": 0.4, "slope_cm-1_per_GPa": 2.9, "kinetic_energy_and_motion": "S 49%, Ge 45%"}, {"frequency_cm-1": 126, "symmetry": "Ag", "allowed_in": "Raman", "gruneisen_parameter": 0.1, "slope_cm-1_per_GPa": 0.4, "kinetic_energy_and_motion": "Ge 53%, S 33%"}, {"frequency_cm-1": 127, "symmetry": "Bu", "allowed_in": "infrared", "gruneisen_parameter": 0.3, "slope_cm-1_per_GPa": 2.0, "kinetic_energy_and_motion": "S 62%, Ge 24%"}, {"frequency_cm-1": 131, "symmetry": "Ag", "allowed_in": "Raman", "gruneisen_parameter": 0.5, "slope_cm-1_per_GPa": 3.5, "kinetic_energy_and_motion": "S 66%, Ge 21%"}, {"frequency_cm-1": 135, "symmetry": "Bu", "allowed_in": "infrared", "gruneisen_parameter": 0.6, "slope_cm-1_per_GPa": 4.9, "kinetic_energy_and_motion": "S 53%, Ge 39%"}, {"frequency_cm-1": 142, "symmetry": "Au", "allowed_in": "infrared", "gruneisen_parameter": 0.4, "slope_cm-1_per_GPa": 3.3, "kinetic_energy_and_motion": "S 90%"}, {"frequency_cm-1": 151, "symmetry": "Bg", "allowed_in": "Raman", "gruneisen_parameter": 0.7, "slope_cm-1_per_GPa": 5.6, "kinetic_energy_and_motion": "S 79%, Ge 16%"}, {"frequency_cm-1": 158, "symmetry": "Ag", "allowed_in": "Raman", "gruneisen_parameter": 0.5, "slope_cm-1_per_GPa": 4.6, "kinetic_energy_and_motion": "S 76%"}, {"frequency_cm-1": 165, "symmetry": "Bu", "allowed_in": "infrared", "gruneisen_parameter": 0.6, "slope_cm-1_per_GPa": 5.9, "kinetic_energy_and_motion": "S 71%, Ge 19%"}, {"frequency_cm-1": 172, "symmetry": "Bg", "allowed_in": "Raman", "gruneisen_parameter": 0.27, "slope_cm-1_per_GPa": 2.6, "kinetic_energy_and_motion": "S 59%, Si 32%"}, {"frequency_cm-1": 175, "symmetry": "Au", "allowed_in": "infrared", "gruneisen_parameter": 0.21, "slope_cm-1_per_GPa": 2.1, "kinetic_energy_and_motion": "S 74%, Si 19%"}, {"frequency_cm-1": 176, "symmetry": "Ag", "allowed_in": "Raman", "gruneisen_parameter": -0.41, "slope_cm-1_per_GPa": -4.1, "kinetic_energy_and_motion": "S 68%, Si 22%"}, {"frequency_cm-1": 186, "symmetry": "Bg", "allowed_in": "Raman", "gruneisen_parameter": -0.37, "slope_cm-1_per_GPa": -3.9, "kinetic_energy_and_motion": "S 88%"}, {"frequency_cm-1": 188, "symmetry": "Au", "allowed_in": "infrared", "gruneisen_parameter": -0.03, "slope_cm-1_per_GPa": -0.3, "kinetic_energy_and_motion": "S 61%, Si 24%, Ge 15%"}, {"frequency_cm-1": 201, "symmetry": "Bu", "allowed_in": "infrared", "gruneisen_parameter": -0.03, "slope_cm-1_per_GPa": -0.4, "kinetic_energy_and_motion": "S 63%, Si 30%"}, {"frequency_cm-1": 214, "symmetry": "Bg", "allowed_in": "Raman", "gruneisen_parameter": -0.04, "slope_cm-1_per_GPa": -0.5, "kinetic_energy_and_motion": "S 65%, Si 18%, Ge 17%"}, {"frequency_cm-1": 222, "symmetry": "Au", "allowed_in": "infrared", "gruneisen_parameter": -0.55, "slope_cm-1_per_GPa": -6.9, "kinetic_energy_and_motion": "S 68%, Ge 18%"}, {"frequency_cm-1": 224, "symmetry": "Ag", "allowed_in": "Raman", "gruneisen_parameter": -0.27, "slope_cm-1_per_GPa": -3.4, "kinetic_energy_and_motion": "S 91%"}, {"frequency_cm-1": 227, "symmetry": "Bu", "allowed_in": "infrared", "gruneisen_parameter": -0.25, "slope_cm-1_per_GPa": -3.2, "kinetic_energy_and_motion": "S 86%"}, {"frequency_cm-1": 270, "symmetry": "Au", "allowed_in": "infrared", "gruneisen_parameter": -0.15, "slope_cm-1_per_GPa": -2.2, "kinetic_energy_and_motion": "S 78%, Si 15%"}, {"frequency_cm-1": 273, "symmetry": "Ag", "allowed_in": "Raman", "gruneisen_parameter": -0.42, "slope_cm-1_per_GPa": -6.5, "kinetic_energy_and_motion": "S 84%"}, {"frequency_cm-1": 273, "symmetry": "Bu", "allowed_in": "infrared", "gruneisen_parameter": -0.11, "slope_cm-1_per_GPa": -1.6, "kinetic_energy_and_motion": "S 80%, Ge 15%"}, {"frequency_cm-1": 276, "symmetry": "Bg", "allowed_in": "Raman", "gruneisen_parameter": 0.08, "slope_cm-1_per_GPa": 1.2, "kinetic_energy_and_motion": "S 78%"}, {"frequency_cm-1": 283, "symmetry": "Au", "allowed_in": "infrared", "gruneisen_parameter": -0.11, "slope_cm-1_per_GPa": -1.7, "kinetic_energy_and_motion": "S 87%"}, {"frequency_cm-1": 285, "symmetry": "Bg", "allowed_in": "Raman", "gruneisen_parameter": -0.02, "slope_cm-1_per_GPa": -0.3, "kinetic_energy_and_motion": "S 86%"}, {"frequency_cm-1": 306, "symmetry": "Ag", "allowed_in": "Raman", "gruneisen_parameter": 0.26, "slope_cm-1_per_GPa": 4.5, "kinetic_energy_and_motion": "S 77%, Ge 20%"}, {"frequency_cm-1": 312, "symmetry": "Au", "allowed_in": "infrared", "gruneisen_parameter": -0.01, "slope_cm-1_per_GPa": -0.2, "kinetic_energy_and_motion": "S 76%, Ge 22%"}, {"frequency_cm-1": 320, "symmetry": "Bg", "allowed_in": "Raman", "gruneisen_parameter": 0.13, "slope_cm-1_per_GPa": 2.3, "kinetic_energy_and_motion": "S 79%, Ge 18%"}, {"frequency_cm-1": 323, "symmetry": "Bu", "allowed_in": "infrared", "gruneisen_parameter": -0.03, "slope_cm-1_per_GPa": -0.6, "kinetic_energy_and_motion": "S 78%, Ge 21%"}, {"frequency_cm-1": 392, "symmetry": "Bu", "allowed_in": "infrared", "gruneisen_parameter": 0.2, "slope_cm-1_per_GPa": 4.3, "kinetic_energy_and_motion": "S 98%"}, {"frequency_cm-1": 403, "symmetry": "Bg", "allowed_in": "Raman", "gruneisen_parameter": 0.19, "slope_cm-1_per_GPa": 4.4, "kinetic_energy_and_motion": "S 98%; stretches Si–S"}, {"frequency_cm-1": 404, "symmetry": "Ag", "allowed_in": "Raman", "gruneisen_parameter": 0.22, "slope_cm-1_per_GPa": 5.0, "kinetic_energy_and_motion": "S 99%"}, {"frequency_cm-1": 410, "symmetry": "Au", "allowed_in": "infrared", "gruneisen_parameter": 0.24, "slope_cm-1_per_GPa": 5.4, "kinetic_energy_and_motion": "S 99%; stretches Si–S"}, {"frequency_cm-1": 456, "symmetry": "Ag", "allowed_in": "Raman", "gruneisen_parameter": 0.25, "slope_cm-1_per_GPa": 6.3, "kinetic_energy_and_motion": "Si 52%, S 48%; stretches Si–S"}, {"frequency_cm-1": 457, "symmetry": "Bu", "allowed_in": "infrared", "gruneisen_parameter": 0.27, "slope_cm-1_per_GPa": 6.8, "kinetic_energy_and_motion": "Si 52%, S 48%; stretches Si–S"}, {"frequency_cm-1": 486, "symmetry": "Au", "allowed_in": "infrared", "gruneisen_parameter": 0.35, "slope_cm-1_per_GPa": 9.4, "kinetic_energy_and_motion": "Si 61%, S 38%; stretches Si–S"}, {"frequency_cm-1": 503, "symmetry": "Bg", "allowed_in": "Raman", "gruneisen_parameter": 0.25, "slope_cm-1_per_GPa": 7.1, "kinetic_energy_and_motion": "Si 63%, S 37%; stretches Si–S"}, {"frequency_cm-1": 505, "symmetry": "Ag", "allowed_in": "Raman", "gruneisen_parameter": 0.28, "slope_cm-1_per_GPa": 8.0, "kinetic_energy_and_motion": "Si 63%, S 36%; stretches Si–S"}, {"frequency_cm-1": 512, "symmetry": "Bg", "allowed_in": "Raman", "gruneisen_parameter": 0.27, "slope_cm-1_per_GPa": 7.7, "kinetic_energy_and_motion": "Si 66%, S 34%; stretches Si–S"}, {"frequency_cm-1": 513, "symmetry": "Bu", "allowed_in": "infrared", "gruneisen_parameter": 0.31, "slope_cm-1_per_GPa": 8.9, "kinetic_energy_and_motion": "Si 60%, S 40%; stretches Si–S"}, {"frequency_cm-1": 513, "symmetry": "Au", "allowed_in": "infrared", "gruneisen_parameter": 0.21, "slope_cm-1_per_GPa": 5.9, "kinetic_energy_and_motion": "Si 73%, S 27%; stretches Si–S"}, {"frequency_cm-1": 534, "symmetry": "Au", "allowed_in": "infrared", "gruneisen_parameter": 0.08, "slope_cm-1_per_GPa": 2.3, "kinetic_energy_and_motion": "Si 60%, S 40%; stretches Si–S"}, {"frequency_cm-1": 559, "symmetry": "Bg", "allowed_in": "Raman", "gruneisen_parameter": 0.05, "slope_cm-1_per_GPa": 1.6, "kinetic_energy_and_motion": "Si 60%, S 40%; stretches Si–S"}, {"frequency_cm-1": 604, "symmetry": "Ag", "allowed_in": "Raman", "gruneisen_parameter": 0.02, "slope_cm-1_per_GPa": 0.8, "kinetic_energy_and_motion": "Si 68%, S 31%; stretches Si–S"}, {"frequency_cm-1": 604, "symmetry": "Bu", "allowed_in": "infrared", "gruneisen_parameter": 0.01, "slope_cm-1_per_GPa": 0.4, "kinetic_energy_and_motion": "Si 69%, S 31%; stretches Si–S"}], "bulk_modulus_GPa": 18, "percent_change_of_axes_for_1_percent_of_volume": {"a": 0.39, "b": 0.53, "c": 0.1}}, "ground_state": {"method": "r²SCAN+rVV10", "program": "dft", "energy_above_hull_meV_per_atom": 26, "magnetic_order": "none"}, "notes_on_the_results": {"notes": ["A separate calculation of its harmonic spectrum, by frozen waves, found no imaginary mode at its own wavevectors."]}, "run_times": {"this_property": ["r²SCAN+rVV10 relaxation in a fixed cell, 9 runs (20 atoms, 90 k-points): from 14 s (1 step) to 39 s (6 steps) on 16 vCPUs (AMD EPYC), summing to 4.0 min.", "r²SCAN+rVV10 finite-difference Γ-point phonons with their ground state, 2 runs (20 atoms, 32 k-points): 2.3 min each on 16 vCPUs (AMD EPYC).", "r²SCAN+rVV10 finite-difference Γ-point phonons with their ground state (20 atoms, 32 k-points): 2.1 min on 16 vCPUs (AMD EPYC).", "Together these used 2.9 vCPU-hours."]}}